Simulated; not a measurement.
{"formula": "ScPdAg", "space_group": "Cmcm", "property": "electric field gradients and quadrupole couplings", "method": {"name": "r²SCAN", "program": "our DFT code", "known_error": "In our tests on 74 crystals, 83 quadrupole couplings of various elements lay typically 10% from the measured ones, and within 25% four times in five, though small ones can be far off."}, "notes": ["The gradients are for atoms at rest. Vzz is the tensor's principal value of largest size. A coupling is the size of eQVzz/h, for the isotope's tabulated quadrupole moment Q (Stone, IAEA, INDC(NDS)-0833, 2021).", "The gradient at Pd is what is left of large parts that cancel. In our repeats of gradients over 0.3 × 10²¹ V/m² that passed our other checks, our DFT code's and VASP's sizes differed by over a quarter at 3 of 36 sites of Pd and 12 of 55 of Pt."], "caution": "Some of these results are doubtful; see the notes after them.", "values": {"sites": {"Sc": {"Vzz_1e21_V_per_m2": -0.61, "asymmetry": 0.18, "Vzz_axis": "along b", "isotope": "45Sc", "quadrupole_coupling_size_MHz": 3.24, "highest_NQR_line_MHz": 0.693}, "Pd": {"Vzz_1e21_V_per_m2": 4.27, "asymmetry": 0.14, "isotope": "105Pd", "quadrupole_coupling_size_MHz": 68.1, "highest_NQR_line_MHz": 20.3}, "Ag": {"Vzz_1e21_V_per_m2": -7.78, "asymmetry": 0.05}}}, "structure": {"cell": {"a": 3.916, "b": 12.696, "c": 4.259}, "sites": [["Sc", "4c", 0, 0.1079, 0.25], ["Pd", "4c", 0, 0.754, 0.25], ["Ag", "4c", 0, 0.4221, 0.25]], "relaxed_in": "r²SCAN", "starting_structure": "a calculated one from the Alexandria database"}, "ground_state": {"method": "r²SCAN", "program": "our DFT code", "energy_above_hull_meV_per_atom": 66, "magnetic_order": "none"}, "notes_on_the_results": {"notes": ["At Pd and Ag, a coarser mesh of k-points may change the gradient by up to a quarter, or by 0.04 × 10²¹ V/m² where it is small."]}, "run_times": {"this_property": ["Our DFT code, r²SCAN single point with electric field gradients (6 atoms, 3,900 k-points): 13 s on 16 vCPUs (Intel Xeon).", "Our DFT code, r²SCAN single point with electric field gradients (6 atoms, 1,728 k-points): 49 s on 4 vCPUs (Intel Xeon).", "Together these used 6.7 vCPU-minutes."]}}